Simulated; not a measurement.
{"formula": "Sr2Pd6ZnSi", "space_group": "C2/m", "property": "optical response and colour of a metal", "method": {"name": "r²SCAN", "program": "dft", "known_error": "In our tests on 21 metals, its reflectance near 633 nm missed the measured one by 4 percentage points in the median, but by 19 to 28 in copper, TiN and AuAl₂, and in an earlier test by 38 in VN."}, "notes": ["The spectrum is that of independent particles, without local fields or spin–orbit coupling. The free electrons' damping isn't calculated, but taken as 0.1 eV. The transitions between bands are smeared by 0.1 eV, and their lifetimes, which would smooth peaks and dips, are left out.", "A reflectance is a flat surface's at normal incidence, and the colour is that of its mirror reflection in daylight. They and ε are means over polarisations. The film is free-standing and has that mean ε, and the sunlight is AM1.5G. The sphere is far smaller than the wavelength, and a value for a range is a mean over photon energy. The dip is the lowest clear local minimum from 390 to 750 nm, and its place is only rough.", "The lowest plasmon is taken as the first energy at which ε₁ rises through zero with an ε₂ under 2, or under 5 if that zero is sharp. The strongest peak of energy loss can lie far higher. Over 8 eV ε₁ often grazes zero, so the plasmon can be many eV wide, and another zero could have counted. Its energy hasn't been tested against measurement."], "structure": {"cell": {"a": 11.672, "b": 5.651, "c": 7.993, "beta": 129.72}, "sites": [["Sr", "4i", 0.2632, 0, 0.8036], ["Pd", "4i", 0.2508, 0, 0.382], ["Pd", "8j", 0.013, 0.2437, 0.2809], ["Zn", "2a", 0, 0, 0], ["Si", "2d", 0, 0.5, 0.5]], "relaxed_in": "r²SCAN", "starting_structure": "a calculated one from the Alexandria database"}, "values": {"unscreened_plasma_energy_of_free_electrons_eV": 3.47, "least_unscreened_plasma_energy_over_polarisations_eV": 2.98, "polarisation_of_plasmon_and_onset": "in the direction in which the crystal conducts best", "lowest_plasmon_eV": 9.37, "interband_onset_eV": null, "reflectance_percent": {"450 nm": 53, "550 nm": 51, "633 nm": 52, "650 nm": 51}, "permittivity_at_633_nm": {"ε1": 1.3, "ε2": 19}, "dip_in_reflectance": {"wavelength_nm": 740, "reflectance_percent": 47}, "interband_ε2": {"0.5 eV": 54, "0.75 eV": 23, "1 eV": 19, "1.25 eV": 17, "1.5 eV": 17, "2 eV": 19, "3 eV": 11, "5 eV": 4.1}, "colour_CIELAB": {"L*": 77, "a*": 2, "b*": -2, "C*": 2}, "sunlight_absorbed_by_an_opaque_piece_percent": 46, "daylight_through_a_10_nm_film_percent": 27, "width_of_hyperbolic_range_eV": 0.0, "absorption_of_a_small_sphere_in_water_um2_per_um3": {"400 to 700 nm": 18, "700 to 1350 nm": 7.3}, "mean_interband_ε2_from_800_to_2500_nm": 22}, "ground_state": {"method": "r²SCAN", "program": "dft", "energy_above_hull_meV_per_atom": 95, "magnetic_order": "none"}, "notes_on_the_results": {"notes": ["The free electrons' plasma energy is 3.47 eV (3.9 at 11° from c, 3.4 along b and 3.0 at 51° from a). The plasmon is given for light polarised in the direction in which the crystal conducts best. That polarisation's ε₁ first rises through zero at 1.58 eV, but with an ε₂ of 16 that is too damped to count as a plasmon. The lowest zero that is sharp, or has little loss, is the plasmon at 9.37 eV.", "For light polarised in the direction in which the crystal conducts best, the ε₂ of the transitions between bands is already over 1 at 0.3 eV, the lowest energy that is looked at, so no onset is given. A clear window, in which it stays under 1 just above the plasmon, is looked for only where the plasmon lies under 5 eV.", "At 633 nm, depending on the polarisation, the reflectance runs from 47 to 56%, a contrast of 9 points.", "The absorption of a small sphere of it in water has no strong, clear peak between 0.5 and 5 eV, but rises to 95 μm² per μm³ by 5 eV. The sphere's plasmon needs ε₁ near −3.5 and a small ε₂.", "From 5.77 eV to 7.57 eV, ε₁ is negative for one polarisation and positive for another, and that is the widest of several such stretches. But to count as hyperbolic it has to be larger in size than ε₂ in both, and no such range is 0.05 eV wide. Within that stretch it comes nearest at 6.28 eV, where ε is −0.32 + 3.3i at 4° from c and 0.40 + 2.5i along b."]}, "run_times": {"this_property": ["r²SCAN single point with independent-particle optics (10 atoms, 320 k-points, 160-point k-mesh for the optics, 172 bands, k·p interpolation between the k-points): 71 s on 16 vCPUs (Intel Xeon)."]}}